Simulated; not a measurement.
{"formula": "ZnSnN2", "space_group": "I-42d", "property": "point defect", "of": {"defect": "N vacancy"}, "method": {"name": "HSE06 supercell at one k-point, with the atoms held where r²SCAN left them after a search in PBEsol, and corrected for its size", "program": "VASP 6.6.1, with our DFT code for the band gap and the permittivities, and pydefect 0.10.1 for the correction", "known_error": "Seven anion vacancies' levels were 0.5 eV from measured ones on average."}, "notes": ["A shallow level's depth isn't the hybrid's own, since the model takes its mass and permittivity from the study in r²SCAN."], "caution": "Some of these results are doubtful; see the notes after them.", "values": {"host_band_gap_eV": 1.17, "stable_charges": [1, 0], "transition_levels": [{"charges": "+1/0", "above_valence_band_eV": 1.17, "below_conduction_band_eV": 0.0, "kind": "shallow donor"}]}, "structure": {"cell": {"a": 4.745, "c": 9.575}, "sites": [["Zn", "4a", 0, 0, 0], ["Sn", "4b", 0, 0, 0.5], ["N", "8d", 0.2468, 0.25, 0.125]], "relaxed_in": "r²SCAN", "starting_structure": "a calculated one from the Open Quantum Materials Database"}, "ground_state": {"method": "r²SCAN", "program": "our DFT code", "energy_above_hull_meV_per_atom": 8, "magnetic_order": "none"}, "notes_on_the_results": {"notes": ["Charges from +3 to −1 were calculated, in a supercell of 64 atoms whose images lie 9.5 Å apart. There, at one mean-value k-point, away from Γ, VASP relaxed eleven defect structures with PBEsol, and then, with r²SCAN, the best at each charge that the defect held. A relaxation stops, often at its first step in the second functional, once it is predicted to gain under 4 meV more in the first or 8 meV in the second, and that gain is counted. One that runs out of steps may have up to 50 meV left. The size correction (after Kumagai and Oba) uses a static permittivity of 12.5 to 12.8 by axis, from our DFT code's perturbation theory with r²SCAN. That functional gives this crystal a direct gap of only 0.39 eV, so the permittivity is a rough one, from a coarse k-mesh that avoids the points of high symmetry.", "VASP then ran HSE06 on two of the defect's structures and on the perfect cell, with the atoms held. Those are the states that were stable in r²SCAN or might become so, and the hybrid hasn't tested any other charge. The valence-band top is the perfect cell's highest level, moved by r²SCAN's step from its k-point to the true top, and the gap of 1.2 eV is HSE06's by our DFT code. These values leave out spin–orbit coupling, which hardly changes the ground state's gap.", "As the Fermi level rises through the gap, the defect's charge goes from +1 to 0. (+1/0) is shallow: no deeper state of its electron was found, and a hydrogen-like model with a calculated band mass of 0.087 free-electron masses binds it by under 0.01 eV. No negative state was found to be stable in the gap.", "Counting from the valence-band top, the study from r²SCAN's energies, in the same gap, has (+1/0) shallow, under 0.01 eV from the conduction-band bottom by a hydrogen-like model.", "At a charge of +1, its 2 nearest Zn (at first 2.05 Å away) move about 0.3 Å outwards, and its 2 nearest Sn (at first 2.07 Å away) move about 0.15 Å inwards.", "The remaining notes are on the crystal's structure and ground state.", "The crystal lies 8 meV per atom above another structure of this formula, one from the Materials Project in space group Pna2_1.", "In r²SCAN, a gap as narrow as this crystal's is often half the real one, or less."]}, "run_times": {"this_property": ["Our DFT code, r²SCAN single point (8 atoms, 75 k-points): 5 s on 4 vCPUs (AMD EPYC).", "Our DFT code, HSE06 single point (8 atoms, 147 k-points): 7.5 min on 16 vCPUs (AMD EPYC).", "Our DFT code, r²SCAN single point with band energies (8 atoms, 6×6×6 k-mesh, bands at 4 k-points): 9 s on 4 vCPUs (AMD EPYC).", "Our DFT code, r²SCAN DFPT permittivity and Born charges with their ground state (8 atoms, 75 k-points): 3.1 min on 4 vCPUs (AMD EPYC).", "Our DFT code, r²SCAN DFPT Γ-point phonons with their ground state (8 atoms, 75 k-points): 10 min on 4 vCPUs (AMD EPYC).", "pydefect, finite-size charge corrections, 12 runs: 2 to 3 s each on 4 vCPUs, summing to 28 s.", "Its runs, timed or not, include those on the perfect crystal, and the semilocal search for the defect's structures."]}}